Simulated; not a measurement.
{"formula": "BeSnP2", "space_group": "I-42d", "property": "elastic stiffness", "method": {"name": "r²SCAN, from the stresses under strains of about 1% with the atoms relaxed, at 0 K", "program": "dft", "known_error": "In our tests of r²SCAN on semiconductors and insulators without moments, the bulk modulus was typically 6% from the measured one (167 crystals), and the shear modulus 4%, mostly too high (57)."}, "notes": ["The constants are the independent ones, in Voigt's notation, with x along a and y in the plane of a and b.", "The first three moduli are a polycrystal's, as Hill's means of Reuss's and Voigt's bounds, and they give the sound speeds and the Debye temperature. The hydrostatic bulk modulus is a single crystal's, in the limit of zero pressure. The minimum conductivity is Cahill's estimate of what vibrations alone would carry in the same solid fully disordered, at high temperature, and isn't the crystal's.", "An elastically stable crystal can still have unstable vibrations.", "The values leave out spin–orbit coupling.", "The remaining notes are on the crystal's structure and ground state.", "The gap in r²SCAN is typically 20 to 30% too narrow, by our tests."], "values": {"bulk_modulus_GPa": 79.0, "shear_modulus_GPa": 55.2, "young_modulus_GPa": 134, "poisson_ratio": 0.22, "elastically_stable": true, "elastic_constants_GPa": {"C11": 133, "C12": 53.4, "C13": 51.4, "C33": 133, "C44": 67.3, "C66": 69.4}, "density_g_per_cm3": 3.96, "hydrostatic_bulk_modulus_GPa": 79.0, "bulk_modulus_bounds_GPa": [79.0, 79.0], "shear_modulus_bounds_GPa": [53.4, 56.9], "universal_anisotropy_index": 0.33, "bulk_over_shear_modulus": 1.43, "young_moduli_along_x_y_z_GPa": [103, 103, 104], "linear_compressibilities_along_x_y_z_per_TPa": [4.19, 4.19, 4.29], "longitudinal_sound_speed_km_per_s": 6.2, "transverse_sound_speed_km_per_s": 3.73, "mean_sound_speed_km_per_s": 4.13, "debye_temperature_K": 454, "minimum_lattice_thermal_conductivity_W_per_m_K": 1.0}, "structure": {"cell": {"a": 5.407, "c": 10.874}, "sites": [["Be", "4a", 0, 0, 0], ["Sn", "4b", 0, 0, 0.5], ["P", "8d", 0.1987, 0.25, 0.125]], "relaxed_in": "r²SCAN", "starting_structure": "a calculated one from the Materials Project"}, "ground_state": {"method": "r²SCAN", "program": "dft", "energy_above_hull_meV_per_atom": 5, "magnetic_order": "none"}, "run_times": {"this_property": ["r²SCAN relaxation in a fixed cell for the elastic constants, 2 runs (8 atoms, 147 k-points, 5 steps): 17 to 23 s each on 16 vCPUs (AMD EPYC).", "r²SCAN relaxation in a fixed cell for the elastic constants, 2 runs (8 atoms, 147 k-points, 6 steps): 31 to 32 s each on 4 vCPUs (AMD EPYC).", "Together these used 15 vCPU-minutes."]}}